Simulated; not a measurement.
{"formula": "Ni3Pd2Pt3", "space_group": "C2/m", "property": "relaxed structure and formation energy", "method": {"name": "r²SCAN", "program": "dft", "known_error": "On magnetic metals in our tests, it missed measured formation enthalpies by 0.08 eV per atom and volumes by 2% on average. Its competing phases and elements may have used any of our builds. Put on one zero, their energies agreed within 0.13 meV per atom in nine of ten, but about one magnetic run in fifty ended in another state."}, "notes": ["A learned potential took the relaxation's first steps, and DFT finished it. No distortion of lower symmetry was looked for, except any that an order of spins or orbitals brings, so the crystal may be unstable against one.", "The values with spin–orbit coupling rest on a further run, with no atom moved and the spins started along c. All the others leave it out.", "The hull is built from a list of measured and predicted phases of these elements, in the same method. Most of those were relaxed by a learned potential and then loosely by DFT, which in a few left the potential's cell as it was.", "In our tests the cohesive energies of 22 transition metals missed by 0.4 eV per atom on average, and a compound carries its elements' errors in proportion.", "The states at the Fermi level are averaged over about 0.1 eV.", "A label such as Ni1 counts that element's sites, in the structure's order.", "The formation energy is relative to ferromagnetic fcc Ni, fcc Pd (ferromagnetic in r²SCAN, unlike the real metal; the moments lower that metal by about 10 meV per Pd atom) and fcc Pt.", "Our list of phases has no other structure of this formula, so none was compared.", "r²SCAN can give a metal moments that are too large, or that the real one lacks, and can choose the wrong order."], "values": {"formation_energy_eV_per_atom": -0.053, "energy_above_hull_meV_per_atom": 49, "cohesive_energy_eV_per_atom": 4.95, "band_gap_eV": 0.0, "states_at_fermi_level_per_eV_per_atom": 0.75, "unenhanced_sommerfeld_coefficient_mJ_per_K2_per_mol_of_atoms": 1.78, "density_g_per_cm3": 14.67, "volume_Å3_per_atom": 13.79, "magnetic_order": "ferromagnetic", "kind_of_order_is_decided_in_this_method": true, "net_moment_μB_per_formula_unit": 4.42, "formation_energy_with_spin_orbit_eV_per_atom": -0.048, "band_gap_with_spin_orbit_eV": 0.0, "states_at_fermi_level_with_spin_orbit_per_eV_per_atom": 0.78, "dimensions_of_bonding": 3, "is_polar": false, "nearest_neighbours_Å": {"Ni–Pt": 2.65, "Pd–Pd": 2.67}, "neighbours": {"Ni1": "6 Pt (4 at 2.65 and 2 at 2.67 Å), 4 Ni at 2.69 Å and 2 Pd at 2.73 Å [cuboctahedron]", "Ni2": "5 Pt (2 at 2.66, 2 at 2.67 and 1 at 2.79 Å), 3 Ni (1 at 2.67 and 2 at 2.69 Å) and 4 Pd (2 at 2.68 and 2 at 2.73 Å) [cuboctahedron]", "Pd": "2 Pd at 2.67 Å, 5 Ni (2 at 2.68 and 3 at 2.73 Å) and 5 Pt (2 at 2.69 and 3 at 2.72 Å) [cuboctahedron]", "Pt1": "6 Ni (4 at 2.66 and 2 at 2.67 Å), 4 Pt at 2.69 Å and 2 Pd at 2.72 Å [cuboctahedron]", "Pt2": "5 Ni (2 at 2.65, 2 at 2.67 and 1 at 2.79 Å), 3 Pt (1 at 2.67 and 2 at 2.69 Å) and 4 Pd (2 at 2.69 and 2 at 2.72 Å) [cuboctahedron]"}, "lowest_mixture_of_other_formulas": [{"formula": "NiPt", "space_group": "P4/mmm", "share_of_atoms": 0.5, "formation_energy_eV_per_atom": -0.132, "structure_is_from": "the Materials Project"}, {"formula": "NiPd2Pt", "space_group": "P4mm", "share_of_atoms": 0.5, "formation_energy_eV_per_atom": -0.073, "structure_is_by_analogy": true}], "energy_above_that_mixture_meV_per_atom": 49}, "structure": {"cell": {"a": 5.334, "b": 10.915, "c": 4.588, "beta": 124.33}, "sites": [["Ni", "2a", 0, 0, 0], ["Ni", "4h", 0, 0.3776, 0.5], ["Pd", "4g", 0, 0.2504, 0], ["Pt", "2b", 0, 0.5, 0], ["Pt", "4h", 0, 0.1224, 0.5]], "relaxed_in": "r²SCAN", "before_relaxation": {"source": "a calculated one from the Alexandria database", "space_group": "C2/m", "cell": {"a": 5.384, "b": 10.902, "c": 4.651, "beta": 124.49}, "sites": [["Ni", "2a", 0, 0, 0], ["Ni", "4h", 0, 0.3792, 0.5], ["Pd", "4g", 0, 0.2477, 0], ["Pt", "2b", 0, 0.5, 0], ["Pt", "4h", 0, 0.1238, 0.5]]}}, "run_times": {"relaxation_and_ground_state": ["The learned potential PET-OMat, first guess at the structure, which DFT may not use (8 atoms): 8 s on 4 vCPUs (Intel Xeon).", "r²SCAN single point, 9 runs (8 atoms): from 31 s (320 k-points, light settings) to 2.2 min (320 k-points, spin-polarised, light settings) on 4 vCPUs (Intel Xeon), summing to 9.1 min.", "r²SCAN single point, 14 runs (spin-polarised): from 10 s (16 atoms, 160 k-points, light settings) to 2.4 min (16 atoms, 432 k-points) on 16 vCPUs, summing to 9.6 min.", "r²SCAN relaxation, 3 runs (spin-polarised): from 21 s (16 atoms, 192 k-points, 5 steps) to 37 s (8 atoms, 825 k-points, 4 steps) on 16 vCPUs (AMD EPYC), summing to 81 s.", "r²SCAN single point with band energies (8 atoms, 825 k-points, bands at 524 k-points, spin-polarised): 48 s on 16 vCPUs (AMD EPYC).", "r²SCAN single point with density of states (8 atoms, 162 k-points, 1,296-point k-mesh for the density of states, spin-polarised): 14 s on 16 vCPUs (AMD EPYC).", "r²SCAN+SOC single point with density of states (8 atoms, 162 k-points, 1,296-point k-mesh for the density of states): 62 s on 16 vCPUs (AMD EPYC).", "Together these used 4.1 vCPU-hours."]}}